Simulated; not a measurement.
{"formula": "BiSnBS4", "space_group": "P2_1", "property": "point defect", "of": {"defect": "Bi on Sn's site"}, "method": {"name": "r²SCAN+rVV10 supercell at one k-point, searched from several starting structures in PBEsol, corrected for its size, and set against HSE06's band edges", "program": "VASP 6.6.1, with our DFT code for the band edges and the permittivity, and pydefect 0.10.1 for the correction"}, "notes": ["Charges from +1 to −1 were calculated, in a supercell of 56 atoms whose images lie 11.2 Å apart. There, at one mean-value k-point, away from Γ, VASP relaxed eleven defect structures with PBEsol, and then, with r²SCAN+rVV10, the best at each charge that the defect held. A relaxation stops, often at its first step in the second functional, once it is predicted to gain under 4 meV more in the first or 8 meV in the second, and that gain is counted. One that runs out of steps may have up to 50 meV left. The size correction (after Kumagai and Oba) uses a static permittivity of 11 to 56 by axis.", "Only the nearest neighbours are listed, so longer bonds may be left out.", "The remaining notes are on the crystal's structure and ground state.", "Without spin–orbit coupling, the gap in r²SCAN+rVV10 of a compound of Pb, Bi or Po can be far wider than the real one, as it is in PbTe and Bi₂Te₃.", "With spin–orbit coupling a gap in r²SCAN+rVV10 is usually too narrow, so it needn't be nearer the real one than the gap without."], "structure": {"cell": {"a": 5.979, "b": 6.267, "c": 9.124, "beta": 107.63}, "sites": [["Bi", "2a", 0.1919, 0, 0.355], ["Sn", "2a", 0.2301, 0.0724, 0.9426], ["B", "2a", 0.3468, 0.4963, 0.3032], ["S", "2a", 0.0651, 0.4929, 0.3398], ["S", "2a", 0.0967, 0.4801, 0.9218], ["S", "2a", 0.4931, 0.251, 0.2826], ["S", "2a", 0.5035, 0.7403, 0.2988]], "relaxed_in": "r²SCAN+rVV10", "starting_structure": "a guess, made by putting other elements into another crystal's structure, and relaxing or resizing it with learned potentials"}, "values": {"host_band_gap_eV": 2.05, "stable_charges": [1, -1], "further_charges_may_be_stable": true, "transition_levels": [{"charges": "+1/-1", "above_valence_band_eV": 1.54, "below_conduction_band_eV": 0.51}], "formation_energy_with_fermi_level_at_valence_band_top_eV": {"+1": -0.69, "0": 0.95, "-1": 2.39}, "formation_energy_with_fermi_level_in_mid_gap_eV": 0.34, "growth_for_these_energies": {"favours_the_defect": "most", "chemical_potentials_from_elements_at_0_K_eV": {"Bi": -0.27, "Sn": -0.47}, "in_equilibrium_with": ["solid Bi₂S₃ from the Materials Project", "solid BS from our own calculations"]}, "opposite_growth": {"chemical_potentials_from_elements_at_0_K_eV": {"Bi": -0.35, "Sn": -0.52}, "in_equilibrium_with": ["solid SnS from the Materials Project", "solid SnB₄S₇ from Alexandria", "solid Sn₂S₃ from the Materials Project"], "adds_to_formation_energy_eV": 0.03}, "capture_of_a_carrier": {"charge_before": -1, "captures": "hole", "zero_phonon_line_eV": 1.44, "relaxation_energy_eV": 0.87, "mean_phonon_energy_meV": 14, "huang_rhys_factor": 62.1, "classical_barrier_to_nonradiative_capture_eV": 0.1, "emission_peak_if_radiative_eV": 0.58, "emission_width_at_300_K_eV": 0.5}}, "ground_state": {"method": "r²SCAN+rVV10", "program": "our DFT code", "energy_above_hull_meV_per_atom": 0, "magnetic_order": "none"}, "notes_on_the_results": {"notes": ["Aligned by the mean electrostatic potential, HSE06's valence-band top lies 0.22 eV below r²SCAN+rVV10's, and its conduction-band bottom 0.16 eV above r²SCAN+rVV10's, whose gap is 1.67 eV with the supercell's settings. These values leave out spin–orbit coupling, which narrows the ground state's gap by 0.18 eV. Unless it is said below, a deep level stays put while those edges move, so its depth changes by that edge's shift.", "The level (+1/−1) takes more than one electron at once, but there the charge 0 lies 0.10 eV higher, so near that a negative U isn't shown.", "At a charge of +1, it has 5 S at 2.61 to 3.17 Å, where Sn had 5 S at 2.67 to 3.26 Å. At a charge of −1, it has 3 S at 2.61 to 3.04 Å, where Sn had 4 S at 2.67 to 3.22 Å (of which 2 S are now 3.35 to 3.60 Å away), and lies 0.4 Å off the site, and one S atom has moved 0.8 Å away from the defect's site.", "At a charge of −1 the defect can capture a hole from the valence-band top, which frees 1.44 eV. The atoms then move, by 16.1 amu^½ Å in mass-weighted distance, and give 0.87 eV to phonons, so the emission peaks at 0.58 eV. Of that relaxation, 0.14 eV is the correction for the cell's size, mostly for the ions' polarisation beyond it. The motion and its forces are only those within the cell. By the forces that set off that motion, the phonons' mean energy is 14 meV, and so the Huang–Rhys factor is 62. That makes the band 0.26 eV wide at half its height in the cold, and 0.50 eV at 300 K. The two states' parabolas cross 0.10 eV up, which is the classical barrier to capture without light. Any error in HSE06's gap passes into these energies. This capture is at the level (0/−1), 1.44 eV above the valence-band top and 0.61 eV below the conduction-band bottom. That isn't among the levels above, since the state at a charge of 0 misses being stable by 0.10 eV where it comes nearest. In that state, with one unpaired electron and 64% of the atoms' spin on two Bi, it has 5 S at 2.65 to 3.22 Å, where Sn had 4 S at 2.67 to 3.22 Å, and lies 0.3 Å off the site. Stiff modes rule the phonons' mean energy, so the Huang–Rhys factor is a lower bound. In our tests in GaN, this method's emission peaks were 0.15 to 0.9 eV too low.", "With the Fermi level less than 0.69 eV above the valence-band top its energy is below zero, so it would form until it had pushed the Fermi level back."], "on_the_method": {"known_error": "This sort of defect wasn't checked systematically, but donors' levels deeper than 0.1 eV were 0.4 eV from measured ones on average, and anion vacancies' 0.6 eV; formation energies were 0.5 eV off for Schottky and Frenkel pairs, nearly all in halides, and a like calculation of neutral oxygen vacancies was 0.8 eV off."}}, "run_times": {"this_property": ["Our DFT code, r²SCAN single point, 2 runs (14 atoms): 10 s (30 k-points) and 26 s (120 k-points) on 4 vCPUs (AMD EPYC).", "Our DFT code, r²SCAN single point with band energies (14 atoms, 30 k-points, bands at 100 k-points): 16 s on 16 vCPUs (AMD EPYC).", "Our DFT code, r²SCAN single point with band energies, 2 runs (14 atoms, 30 k-points): 22 s (bands at 35 k-points) and 26 s (bands at 40 k-points) on 4 vCPUs (AMD EPYC).", "Our DFT code, HSE06 single point with band energies (14 atoms, 30 k-points, bands at 5 k-points): 88 s on 16 vCPUs (AMD EPYC).", "Our DFT code, r²SCAN single point with band energies (14 atoms, 60 k-points, bands at 4 k-points): 20 s on 4 vCPUs (AMD EPYC).", "Our DFT code, r²SCAN DFPT Γ-point phonons, permittivity and Born charges with their ground state (14 atoms, 60 k-points, further k-points of its own for the field's response): 61 s on 16 vCPUs (AMD EPYC).", "Our DFT code, r²SCAN DFPT Γ-point phonons with their ground state (14 atoms, 200 k-points): 87 s on 16 vCPUs (AMD EPYC).", "pydefect, finite-size charge corrections, 11 runs: 2 to 4 s each on 4 vCPUs (AMD EPYC), summing to 29 s.", "Its runs, timed or not, include those on the perfect crystal, and any on an element, but not those behind its hull of competing phases."]}}